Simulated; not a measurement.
{"formula": "AuAlSe2", "space_group": "C2", "property": "relaxed structure and formation energy", "method": {"name": "r²SCAN+rVV10", "program": "our DFT code", "known_error": "On layered crystals in our tests, it missed measured formation enthalpies by 0.08 eV per atom and volumes by 1.9% on average. Its competing phases and elements may have used any of our builds. Put on one zero, their energies agreed within 0.13 meV per atom in nine of ten, but about one magnetic run in fifty ended in another state."}, "notes": ["The values with spin–orbit coupling rest on a further run, with no atom moved. All the others leave it out. In our tests on six compounds, our DFT code and VASP differed by 0.01 eV per atom on average in the coupling's effect on the formation energy.", "The hull is built from a list of measured and predicted phases of these elements, in the same method. Most of those were relaxed by a learned potential and then loosely by DFT, which in a few left the potential's cell as it was.", "In our tests the cohesive energies of 22 transition metals missed by 0.4 eV per atom on average, and a compound carries its elements' errors in proportion.", "A label such as Se1 counts that element's sites, in the structure's order.", "The formation energy is relative to fcc Au, fcc Al and trigonal Se.", "The gap in r²SCAN+rVV10 is typically 20 to 30% too narrow, by our tests."], "structure": {"cell": {"a": 14.984, "b": 3.93, "c": 6.578, "beta": 91.13}, "sites": [["Au", "4c", 0.1166, 0, 0.022], ["Al", "4c", 0.0939, 0.2883, 0.6459], ["Se", "4c", 0.0614, 0.3864, 0.2815], ["Se", "4c", 0.1857, 0.7887, 0.7143]], "relaxed_in": "r²SCAN+rVV10", "before_relaxation": {"source": "a calculated one from the Alexandria database", "space_group": "P1", "cell": {"a": 3.992, "b": 6.747, "c": 8.245, "alpha": 89.54, "beta": 77.02, "gamma": 89.97}, "sites": [["Au", "1a", 0, 0, 0], ["Au", "1a", 0.1992, 0.0479, 0.5679], ["Al", "1a", 0.7326, 0.3773, 0.9556], ["Al", "1a", 0.8911, 0.6704, 0.6128], ["Se", "1a", 0.1509, 0.3075, 0.1263], ["Se", "1a", 0.4676, 0.7401, 0.4421], ["Se", "1a", 0.657, 0.7384, 0.906], ["Se", "1a", 0.769, 0.3095, 0.6624]]}}, "values": {"formation_energy_eV_per_atom": -0.569, "energy_above_hull_meV_per_atom": 75, "cohesive_energy_eV_per_atom": 3.81, "band_gap_eV": 2.08, "gap_is_direct": false, "least_direct_gap_eV": 2.22, "density_g_per_cm3": 6.55, "volume_Å3_per_atom": 24.21, "magnetic_order": "none", "formation_energy_with_spin_orbit_eV_per_atom": -0.556, "band_gap_with_spin_orbit_eV": 1.99, "least_direct_gap_with_spin_orbit_eV": 2.09, "dimensions_of_bonding": 2, "is_polar": true, "nearest_neighbours_Å": {"Al–Se": 2.42, "Au–Se": 2.44}, "neighbours": {"Au": "3 Se (2 at 2.44 and 1 at 3.08 Å, the nearest two 161° apart) and 1 Al at 2.74 Å [AuSe₃, flat, with angles of 90, 108 and 161°; 2 more Se at 3.59 to 3.63 Å]", "Al": "4 Se at 2.42 to 2.47 Å and 1 Au at 2.74 Å [AlSe₄, with angles of 90 to 129°]", "Se1": "2 Al at 2.42 and 2.47 Å and 2 Au at 2.44 and 3.08 Å", "Se2": "2 Al at 2.43 and 2.44 Å and 1 Au at 2.44 Å"}, "shortest_distances_of_other_pairs_Å": {"Al–Al": 3.37, "Au–Au": 3.5}, "lowest_mixture_of_other_formulas": [{"formula": "Al2Se3", "space_group": "Pnma", "share_of_atoms": 0.625, "formation_energy_eV_per_atom": -0.996, "structure_is_by_analogy": true}, {"formula": "AuSe", "space_group": "C2/m", "share_of_atoms": 0.25, "formation_energy_eV_per_atom": -0.088, "structure_is_from": "the Materials Project"}, {"formula": "Au", "share_of_atoms": 0.125}], "energy_above_that_mixture_meV_per_atom": 75}, "notes_on_the_results": {"notes": ["DFT reaches this structure both by itself and after a learned potential has taken the relaxation's first steps. No distortion of lower symmetry was looked for, except any that an order of spins or orbitals brings, so the crystal may be unstable against one.", "The crystal's relaxation began in space group P1 with 8 atoms in the primitive cell, and ended within 0.03 Å of the higher symmetry of space group C2.", "Through its 3 Se, Au shares corners with 2 Au (Au–Se–Au 90°) and 6 Al. Through its 4 Se, Al shares an edge with 1 Al, and corners with 6 Au and 2 Al (Al–Se–Al 108°).", "The strongest bonds, judged by their lengths, form layers, and the shortest contact between those is Au–Se at 3.59 Å.", "Another structure of this formula, one built by analogy with a form of AuAlTe₂, in space group Ibam, lies 74 meV per atom below the crystal. That structure has a formation energy of −0.644 eV per atom and 24.0 Å³ per atom, and is listed with 8 atoms in its primitive cell. On its own mesh of k-points, that structure's gap is 1.7 eV in r²SCAN+rVV10.", "The Al₂Se₃ in the mixture lies 5 meV per atom below a measured form, which is in space group Cc (COD 2310488).", "No moments survive from a start with parallel spins.", "The band gap is indirect, from Γ to a point near k = (0.14, 0, 0.44). The least direct gap lies at a point near k = (0.1, 0, 0.4). Here k is in the reciprocal axes of the conventional cell."]}, "run_times": {"relaxation_and_ground_state": ["The learned potential PET-MAD, first guess at the structure, which DFT may not use (8 atoms): 13 s on 4 vCPUs (AMD EPYC).", "Our DFT code, r²SCAN+rVV10 single point, 3 runs (8 atoms): from 15 s (36 k-points) to 18 s (48 k-points, spin-polarised) on 4 vCPUs (Intel Xeon), summing to 51 s.", "Our DFT code, r²SCAN+rVV10 relaxation, 4 runs (8 atoms): from 8 s (32 k-points, 4 steps) to 30 s (192 k-points, 5 steps) on 16 vCPUs (Intel Xeon), summing to 75 s.", "Our DFT code, r²SCAN+rVV10 single point with band energies (8 atoms, 54 k-points, bands at 175 k-points): 11 s on 16 vCPUs (Intel Xeon).", "Our DFT code, r²SCAN+rVV10 single point with band energies, 2 runs (8 atoms, 54 k-points): 16 s (bands at 29 k-points) and 23 s (bands at 45 k-points) on 4 vCPUs (Intel Xeon).", "Our DFT code, r²SCAN+rVV10+SOC single point with band energies (8 atoms, 36 k-points, bands at 16 k-points): 11 s on 16 vCPUs (Intel Xeon).", "Together these used 33 vCPU-minutes."]}}